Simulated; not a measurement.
{"formula": "La2O2S", "space_group": "P-3m1", "property": "the gap in a hybrid made for molecules, with unscreened exchange at long range", "method": {"name": "a long-range corrected hybrid, starting from the crystal as relaxed in r²SCAN", "program": "dft", "settings": {"hybrid": "CAM-B3LYP"}, "run_in": "CAM-B3LYP", "as_run": ["The DFT code calculated the crystal as relaxed in r²SCAN, with no atom moved, in CAM-B3LYP, which has 19% exact exchange at short range and 65% at long range, with parameters fitted to molecules."], "in_general": "CAM-B3LYP (Yanai et al., 2004) and LC-ωPBE (Vydrov and Scuseria, 2006) lack a crystal's screening. Spin–orbit coupling and zero-point motion are left out. Allowing for those, in our tests CAM-B3LYP's gaps were 1 to 3 eV too wide in semiconductors and main-group oxides, and LC-ωPBE's 4 to 5, reaching 5 and 7 with partly filled d shells. CAM-B3LYP was within about 1 eV in alkali halides and alkaline-earth fluorides. The DFT code gives the levels and the moments. Our own scripts find the band edges, taking levels between the k-mesh's points from a like hybrid of shorter range."}, "notes": ["The DFT code calculated the crystal as relaxed in r²SCAN, with no atom moved, in CAM-B3LYP, which has 19% exact exchange at short range and 65% at long range, with parameters fitted to molecules."], "values": {"band_gap_by_CAM-B3LYP_in_eV": 7.06}, "structure": {"cell": {"a": 4.059, "c": 6.963}, "sites": [["La", "2d", "1/3", "2/3", 0.2807], ["O", "2d", "1/3", "2/3", 0.6277], ["S", "1a", 0, 0, 0]], "relaxed_in": "r²SCAN", "starting_structure": "a measured one from the Crystallography Open Database"}, "notes_on_the_results": {"notes": ["Band gap (CAM-B3LYP): 7.06 eV, indirect, from A to K. The least direct gap is 7.31 eV, at Γ. r²SCAN's own gap is 3.38 eV, and its least direct gap is 3.57 eV."]}, "run_times": {"this_calculation": ["CAM-B3LYP single point (5 atoms, 75 k-points): 11 s on 16 vCPUs (AMD EPYC).", "The DFT code, double-range-separated hybrid single point with band energies (5 atoms, 75 k-points, bands at 5 k-points): 14 s on 16 vCPUs (AMD EPYC).", "Together these used 6.7 vCPU-minutes."]}}